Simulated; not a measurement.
{"formula": "PbTcO3", "space_group": "Fd-3m", "property": "band gap", "method": {"name": "HSE06, without phonons or spin–orbit coupling", "program": "dft", "known_error": "In our tests HSE06 left no gap in two magnets that are measured to have one of about 1 eV or more."}, "notes": ["The calculation keeps the crystal's symmetry, so it could miss a gap that needs orbitals or charges to order, or atoms to pair.", "Spin–orbit coupling, which is left out, can open a gap in a partly filled 4d or 5d shell.", "The remaining notes are on the crystal's structure and ground state.", "A real form can lie above another if it is made at high pressure or temperature. DFT can also misrank two forms, as r²SCAN puts rutile above anatase, and hcp Co above bcc.", "Without a U, r²SCAN can turn an insulating oxide or halide with moments into a metal.", "r²SCAN can give a metal moments that are too large, or that the real one lacks, and can choose the wrong order."], "values": {"band_gap_eV": 0.0}, "structure": {"origin_choice": 2, "cell": {"a": 10.37}, "sites": [["Pb", "16c", 0, 0, 0], ["Tc", "16d", 0.5, 0.5, 0.5], ["O", "48f", 0.4291, 0.125, 0.125]], "relaxed_in": "r²SCAN", "starting_structure": "a calculated one from the Materials Project"}, "ground_state": {"method": "r²SCAN", "program": "dft", "energy_above_hull_meV_per_atom": 35, "band_gap_eV": 0.0, "band_gap_with_spin_orbit_eV": 0.0, "magnetic_order": "ferromagnetic"}, "notes_on_the_results": {"notes": ["Neither spin has a gap at the Fermi level in HSE06.", "The remaining notes are on the crystal's structure and ground state.", "Another structure of this formula, one from our own calculations in space group Imma, lies 23 meV per atom below the crystal."]}, "run_times": {"this_property": ["HSE06 single point with band energies (20 atoms, 4×4×4 k-mesh, bands at 3 k-points, spin-polarised): 4.4 min on 16 vCPUs (AMD EPYC).", "HSE06 single point with band energies (20 atoms, 4×4×4 k-mesh, bands at 3 k-points, spin-polarised): 3.3 min on 32 vCPUs (AMD EPYC).", "PBEsol+U single point, 6 runs (20 atoms, 2×2×2 k-mesh, spin-polarised): 8 to 13 s each on 4 vCPUs (AMD EPYC), summing to 63 s.", "PBEsol+U search for the lowest filling of the orbitals (20 atoms, 2×2×2 k-mesh, spin-polarised, light settings): 32 s on 4 vCPUs (AMD EPYC).", "Together these used 3.0 vCPU-hours."]}}